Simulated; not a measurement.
{"formula": "Mn2P2O7", "space_group": "C2/m", "property": "relaxed structure and formation energy", "method": {"name": "r²SCAN+U (U = 1.7 eV on Mn)", "program": "dft", "known_error": "On oxides and halides with a U in our tests, it missed measured formation enthalpies by 0.03 eV per atom and volumes by 1% on average. Its competing phases and elements may have used any of our builds. Put on one zero, their energies agreed within 0.13 meV per atom in nine of ten, but about one magnetic run in fifty ended in another state."}, "notes": ["A learned potential took the relaxation's first steps, and DFT finished it. No distortion of lower symmetry was looked for, except any that an order of spins or orbitals brings, so the crystal may be unstable against one.", "The hull is built from a list of measured and predicted phases of these elements, in the same method. Most of those were relaxed by a learned potential and then loosely by DFT, which in a few left the potential's cell as it was.", "The energies of the metals with a U, and of O₂, F₂ and Cl₂, each have a shift that is fitted to measured formation enthalpies.", "A label such as O1 counts that element's sites, in the structure's order.", "The formation energy is relative to Mn's fitted energy, black P (measured enthalpies usually start from red P or else from white P, which lies higher) and O₂'s fitted energy.", "Its gap is called direct or indirect in the zone of the magnetic cell, which is twice as large as the crystal's primitive cell and folds its bands.", "In our tests on oxides of divalent Mn or Ni, the gap in r²SCAN with a U was mostly too narrow, by up to 1.8 eV.", "r²SCAN+U can choose the wrong magnetic order, or give one to a crystal that really has none."], "values": {"formation_energy_eV_per_atom": -2.459, "energy_above_hull_meV_per_atom": 0, "band_gap_eV": 4.29, "gap_is_direct": false, "least_direct_gap_eV": 4.32, "density_g_per_cm3": 3.71, "volume_Å3_per_atom": 11.53, "magnetic_order": "antiferromagnetic", "kind_of_order_is_decided_in_this_method": true, "net_moment_μB_per_formula_unit": 0.0, "dimensions_of_bonding": 3, "is_polar": false, "nearest_neighbours_Å": {"P–O": 1.52, "Mn–O": 2.14}, "neighbours": {"Mn": "6 O (2 at 2.14, 2 at 2.17 and 2 at 2.31 Å)", "P": "4 O (3 at 1.52 and 1 at 1.58 Å)", "O1": "2 P at 1.58 Å (180° apart)", "O2": "1 P at 1.52 Å and 2 Mn at 2.17 Å", "O3": "1 P at 1.52 Å and 2 Mn at 2.14 and 2.31 Å"}, "shortest_distances_of_other_pairs_Å": {"Mn–Mn": 3.29}, "lowest_mixture_of_other_formulas": [{"formula": "Mn3(PO4)2", "space_group": "P2_1/c", "share_of_atoms": 0.591, "formation_energy_eV_per_atom": -2.431, "structure_is_from": "the Materials Project"}, {"formula": "MnP2O6", "space_group": "C2/c", "share_of_atoms": 0.409, "formation_energy_eV_per_atom": -2.427}], "energy_above_that_mixture_meV_per_atom": -30}, "measured": ["Measured: density 3.71 g/cm³.", "Measured: density 3.71 g/cm³ (monoclinic, 298 K).", "Measured: volume 11.45 Å³/atom (diffraction)."], "structure": {"cell": {"a": 6.646, "b": 8.598, "c": 4.55, "beta": 102.63}, "sites": [["Mn", "4g", 0, 0.3086, 0], ["P", "4i", 0.2167, 0, 0.4089], ["O", "2c", 0, 0, 0.5], ["O", "4i", 0.3733, 0, 0.7078], ["O", "8j", 0.226, 0.1472, 0.2257]], "relaxed_in": "r²SCAN+U (U = 1.7 eV on Mn)", "before_relaxation": {"source": "a calculated one from the Materials Project", "space_group": "C2/m", "cell": {"a": 6.617, "b": 8.546, "c": 4.537, "beta": 102.53}, "sites": [["Mn", "4g", 0, 0.3089, 0], ["P", "4i", 0.2167, 0, 0.4089], ["O", "2c", 0, 0, 0.5], ["O", "4i", 0.3733, 0, 0.7079], ["O", "8j", 0.2259, 0.1477, 0.2252]]}}, "notes_on_the_results": {"notes": ["Through its 6 O, Mn shares edges with 3 Mn, and corners with 6 P. Through its 4 O, P shares corners with 6 Mn and 1 P (P–O–P 180°).", "Another structure of this formula, one from the Materials Project in space group P2_1/c, is level with the crystal, and has nearly the same volume.", "The relaxed crystal is itself among the listed phases, and the Materials Project or the COD lists a sample in its space group.", "Occupations of the d shells' natural orbitals, out of 1 for each spin, with U = 1.7 eV on Mn: Mn, majority 1.00 × 3, 0.99 × 2 and minority 0.08, 0.06, 0.02 × 3."]}, "run_times": {"relaxation_and_ground_state": ["r²SCAN+U single point, 10 runs (spin-polarised): from 5 s (11 atoms, 80 k-points, light settings) to 16 s (11 atoms, 80 k-points) on 4 vCPUs, summing to 1.8 min.", "r²SCAN+U single point, 8 runs (spin-polarised): from 5 s (22 atoms, 40 k-points, light settings) to 12 s (11 atoms, 324 k-points) on 16 vCPUs, summing to 61 s.", "r²SCAN+U relaxation (11 atoms, 80 k-points, spin-polarised, 6 steps): 8 s on 16 vCPUs (Intel Xeon).", "r²SCAN+U single point with band energies, 2 runs (22 atoms, 162 k-points, spin-polarised): 12 s (bands at 37 k-points) and 28 s (bands at 101 k-points) on 16 vCPUs.", "Together these used 36 vCPU-minutes."]}}